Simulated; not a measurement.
{"title": "Selective deposition: MoO₂Cl₂ [dichlorodioxomolybdenum] on a layer of the inhibitor SiMe₃(NMe₂) [(dimethylamino)trimethylsilane] on bare tetragonal W₂N(001), of the β-Mo₂N type", "layer": {"each_molecule_binds_by": "SiMe₃(NMe₂) → SiC₅H₁₄N* + ½ H₂", "molecules_in_the_full_cell": 3, "molecules_per_nm2": 2.0, "note": "The layer is taken as given here, whether or not it would form and last at a process's temperature."}, "notation": "A star marks what is bound to the surface, and an inhibitor's group is written as its formula in square brackets.", "series": [{"series": "Selective deposition: MoO₂Cl₂ [dichlorodioxomolybdenum] on a layer of SiMe₃(NMe₂) [(dimethylamino)trimethylsilane] on each surface", "what_changes": "the surface"}, {"series": "Selective deposition: each precursor on a layer of SiMe₃(NMe₂) [(dimethylamino)trimethylsilane] on bare tetragonal W₂N(001), of the β-Mo₂N type", "what_changes": "the precursor"}, {"series": "Selective deposition: MoO₂Cl₂ [dichlorodioxomolybdenum] on a layer of each inhibitor on bare tetragonal W₂N(001), of the β-Mo₂N type", "what_changes": "the inhibitor"}], "method": {"slab": "The slab was cut from the bulk crystal, with 4 atomic layers. The lowest 2 are held at the bulk's places. The best arrangements from annealing with the learned potential PET-MAD-S were at most 0.01 eV lower in DFT. Learned potentials proposed the layer's packing. For this record DFT relaxed all but the 48 held atoms of the slab's 159 (W₆₄Si₃C₁₅H₄₂N₃₅), in a periodic cell of 12.10 by 12.10 Å at 90° (1.46 nm²) that is 25 Å high. Those atoms and that height are the full layer's.", "dft": "Plane-wave PAW DFT, with a cutoff of 540 eV (around which the plane waves fade out), a 2×2 mesh of k-points shifted from Γ by 0.5 and 0.5 of a step, Gaussian smearing of 0.2 eV and a dipole correction. Each gas is one molecule in a box, at the same cutoff. Structures were converged on r²SCAN+rVV10's own forces, to 0.05 eV/Å, or at worst 0.1, unless a doubt says otherwise, by our optimiser, in which a learned potential only chooses the next point. Each energy is then a single point with a search for lower electronic states, magnetic ones included. The values in optB88-vdW and rev-vdW-DF2 are such single points on r²SCAN+rVV10's structures, and not those methods' own minima or saddles.", "search": "The structures were proposed by the potential PET-MAD (PET-MAD-S 1.6, learned from r²SCAN without spin), with D3(BJ) added. For binding, the whole precursor was dropped on the layer from up to 32 starts, and the lowest were briefly annealed with the layer. A reaction's own start counts as bound too, unless the potential's way in to it has a hump that would hinder it. A lower start behind such a hump is noted, or listed as a reaction if it binds by over 1.8 eV. Each search's energies count from the lowest, in DFT, of a few forms of the layer alone, among them any lower one that it had itself made. These reactions were searched, unless a note says otherwise: the sort that is fastest on the clean face and up to two others, at the roomiest places that the layer leaves, and the likeliest of a few sorts of attack on the inhibitor. For each, the precursor was lowered into the layer from up to 32 starts, held with its bonds half made, and annealed. The lowest structures were climbed to saddles, or scanned along those bonds. Where the top was low, the precursor was also drawn back out by stages, to look for a higher point on its way in. DFT then converged the best path's top and its products, but didn't follow the path between them. A saddle has a negative curvature in DFT along the reacting bonds, and may have soft unstable motions besides. Where none was reached, the top is a structure that springs held, without the springs' energy, which can lie above or below the true saddle. Where the way in has a top too, the values are for the one whose free energy at 500 K is estimated to be higher, and each rate takes whichever is higher by its own method and temperature. A second learned potential also annealed some of the best structures, and its structure is used where DFT found that clearly lower. A lower pose or path, or another reaction altogether, may exist.", "warnings": "The optimiser's points go through the program's interface for dynamics, which can warn of a trajectory's energy whenever the search jumps to an unrelated structure. A real change of electronic state at a given structure shows against its single point, and is then listed as a doubt.", "states": "All of these are r²SCAN+rVV10's, unless a key names another method. An atom's number is its place in the cell, and a bonded neighbour is any atom within about 1.3 times the sum of the covalent radii, which at a saddle can be a mere contact. Energies count from the surface before the step, with any arriving gas far away. Atoms' moments are Hirshfeld's. The dipole is the whole cell's, and is positive where its positive end is on top. The room above a site is the mean distance to the inhibitors' nearest heavy atom from points 1.5, 3 and 4.5 Å above it, each counted up to 6 Å. Positions are those of the precursor and the atoms that hold it, with the vacuum along +z.", "rates": "Rates are by transition-state theory, from each named method's energies on r²SCAN+rVV10's structures, with a value for each temperature. The spread is the range of the methods' logarithms. rev-vdW-DF2 and optB88-vdW are close kin, so their agreement shows little. Gases are ideal, with their translation, rigid rotation, symmetry number and spin. Vibrations from the clean face are r²SCAN+rVV10's harmonic ones for the same sort of state without the inhibitor, so they leave out any entropy that crowding takes. Estimated vibrations come from a rule of ours, which turns a gas's rigid motions into soft vibrations and is fitted to calculated ones, so their prefactors are only typical ones. On 919 calculated states, most of them outside that fit, it misses the free energy's thermal part by 12% on average (about 13-fold in a rate at 280 °C), and by far more with bulky ligands, so it's shifted to match a like calculated state where there is one. Every site is taken to cover 0.2 nm², to match the calculated one, to ignore its neighbours and to trap each molecule that strikes it while it's empty. Desorption follows from that by detailed balance. “At once” marks a constant over kT/h, about 10¹³ s⁻¹, where this theory fails and no spread is given. A reaction's rate is how fast an unreacted site is converted for good, if that were its only reaction. A product can fall back until its by-product leaves, or until a further step uses it up, which is assumed to take a second. Only the time that a site spends unreacted is counted, so a rate can exceed that step's. A reaction with no barrier, whose product lies below the bound molecule, is taken straight from the gas, with no wait as that molecule, so its rate is an upper limit. The rate includes the wait for a molecule, so it can't exceed the collisions, and methods that all reach that limit may still differ on the barrier. Tunnelling, other conformers and a weakly bound molecule's free gliding are left out, so the spread isn't the whole error. These are single steps on an ideal face, and not rates of growth."}, "known_errors": ["This method's transition states missed our check against measurements: r²SCAN+rVV10 put 18 of 19, mostly of small molecules on silicon and metals, lower against the gas than experiments do, and was off by 0.38 eV on average (76% of their mean size, or 3.7 decades in a rate at 250 °C), and rev-vdW-DF2 by 0.30 eV (59%). A second check judged r²SCAN+rVV10's mean errors by pass marks that we fixed beforehand. Its measurements are mostly of small molecules, and its desorptions mostly of weakly bound ones, near 200 K. The 55 free-energy barriers to desorption from metals were 22% off, mostly too high, which passes, but is no better than guessing one value for all (rev-vdW-DF2 was 30% off, mostly too low, and misses). Without Au and Ag r²SCAN+rVV10's error is 32%, which would miss. The 31 on bare oxides and graphite were 18% off, which passes (rev-vdW-DF2 was 29% off, and misses). The 20 prefactors of desorption were 1.5 decades off, mostly too high, which only just passes, but is no better than guessing one value for all. The 16 free-energy barriers to a first reaction on metals were 26% off, mostly too low, which misses (rev-vdW-DF2 was 26% off, mostly too low, and misses). The 14 free-energy barriers to a layer's decomposition on metals were 51% off, mostly too high, which misses, and is no better than guessing one value for all (rev-vdW-DF2 was 50% off, and misses). The worst was four times too high, in a perfect layer that left its fragments no free site, and 3 more layers gave no value. The 10 chances that a precursor reacts at a collision were 4.2 decades off, too high in 8, which misses, and is no better than guessing one value for all (rev-vdW-DF2 was 4.0 decades off, too high in 8, and misses). About half of those references are our estimates from the dose that saturates a face, whereas the calculation is for its best site. The 12 chances that H₂ or CH₄ reacts at a collision with a metal were 1.6 decades off, too high in 12, which passes (rev-vdW-DF2 was 1.0 decades off, too high in 10, and passes). The 43 full layers' densities were 27% off, which misses. On metals the outcome was right for 42 of 43 molecules that react on heating, and 18 of 27 that leave whole, which misses. Another 5 of its slowest cases hadn't ended. No rate was checked for a precursor of Mo, Ru or Hf, on a native oxide, or for any precursor on a layer.", "The layer is one packing in a small periodic cell, on an ideal slab, and a missing molecule repeats in every cell. A real layer has a range of gaps, and boundaries and dirt, and can spread aside to make room. A co-reactant can also change it, as by hydrolysing a silane's remaining ligands. So these numbers don't say whether a real film grows. No barrier in a layer has been checked against a measurement.", "Forty cases on layers were searched again, from another seed and with twice the effort. In r²SCAN+rVV10, 76 bound states moved by 0.06 eV on average (5% of the binding), and three were lower by 0.2 to 0.9 eV. 126 reactions' tops moved by 0.15 eV (13% of their mean distance from the gas's level): 12 were lower by 0.2 to 1.3 eV, and 14 higher by 0.2 to 1.0. So the fastest rate at 250 °C moved over a hundredfold on 17 of 75 faces. Both searches share their potentials and their rules for sites, and can miss the same path.", "Outside the rates, energies are electronic ones, extrapolated to no smearing, with no zero-point, thermal or entropy terms and no spin–orbit coupling. They hold for this slab and coverage, and the slab's size wasn't varied for this case.", "These are calculated steps on ideal slabs, and no forecast of whether or where a film grows, even where the methods agree. A rule that we built on such steps called 22 of 50 published cases of selective deposition rightly (44%), where always saying “no selectivity” gets 25.", "The W₂N(001) slab isn't in its lowest form. The values here count from the slab as it was prepared, unless they say otherwise."], "doubts": ["This ordered crystal is a model of the cubic phase, whose N atoms are disordered."], "on_the_full_layer": {"doubts": ["Some of these results are doubtful; see the notes after them."], "the_layer_alone": {"room_above_the_roomiest_site_Å": 3.5, "moments_muB": {"cell": 0.17}, "work_function_eV": 2.54, "cell's_moment_by_method_muB": {"r²SCAN+rVV10": 0.2, "rev-vdW-DF2": 0.0, "optB88-vdW": 0.0}, "dipole_e_Å": 1.5}, "binding": {"doubts": ["Some of these results are doubtful; see the notes after them."], "value": {"quantity": "adsorption energy of the whole precursor, which is negative where it binds", "eV": {"r²SCAN+rVV10": -6.29, "optB88-vdW": -5.48, "rev-vdW-DF2": -5.39}, "agreement": "The slab's 3 methods with dispersion agree on the sign, and span 0.90 eV, or 14% of r²SCAN+rVV10's value."}, "held_by": "bonding of its O to the face's W, bonding of its Cl to the face's W and bonding of its Mo to the face's W", "shortest_distances_Å": {"its Cl to the face's W": 2.48, "its O to the face's W": 1.92}, "height_of_its_Mo_above_the_undisturbed_layer's_highest_heavy_atom_Å": -2.8, "bader_charge_of_the_bound_molecule_e": -1.78, "notes": ["In optB88-vdW the atoms' moments differ much from r²SCAN+rVV10's in the bound precursor and the layer alone.", "In rev-vdW-DF2 the atoms' moments differ much from r²SCAN+rVV10's in the bound precursor and the layer alone."], "notes_on_the_results": {"doubts": ["The program warned of the electronic state or energy of the bound precursor (unconfirmed state)."]}}, "reactions": [{"sort": "scission of its Mo–Cl bond", "equation": "MoO₂Cl₂ → MoO₂Cl* + Cl*"}], "not_searched": ["No further reaction was searched, since in the learned potential the precursor reacts freely with the face itself."], "note_on_the_rates": "The bound precursor hardly leaves at these temperatures, so its metal is taken up however slowly it then reacts.", "rates": {"celsius": [250, 400, 550], "gas_pressure_Pa": 10, "log10_collisions_with_a_site_per_second": [4.2, 4.2, 4.1], "the_whole_molecule": {"vibrations": "estimated", "entropy_of_adsorption_J_per_mol_K_at_400_C_and_1_bar": -220, "desorption": {"log10_prefactor_per_second_at_400_C": 19.4, "arrhenius_activation_energy_eV_at_400_C": {"r²SCAN+rVV10": 6.21, "rev-vdW-DF2": 5.32, "optB88-vdW": 5.41}, "log10_rate_constant_per_second": {"r²SCAN+rVV10": [-40.5, -27.1, -18.6], "rev-vdW-DF2": [-31.9, -20.4, -13.2], "optB88-vdW": [-32.7, -21.1, -13.7], "spread": [8.6, 6.7, 5.4]}}, "log10_share_of_sites_taken_if_it_did_not_react": {"r²SCAN+rVV10": [0.0, 0.0, 0.0], "rev-vdW-DF2": [0.0, 0.0, 0.0], "optB88-vdW": [0.0, 0.0, 0.0], "spread": [0.0, 0.0, 0.0]}}, "reactions": [{"equation": "MoO₂Cl₂ → MoO₂Cl* + Cl*"}]}, "notes_on_the_results": {"doubts": ["The program warned of the electronic state or energy of the layer alone (unconfirmed state)."]}}, "on_the_layer_with_one_molecule_missing": {"doubts": ["Some of these results are doubtful; see the notes after them."], "the_layer_alone": {"room_above_the_roomiest_site_Å": 3.8, "moments_muB": {"cell": 0.4}, "work_function_eV": 2.75, "dipole_e_Å": 1.33}, "binding": {"origin": "It was proposed on the full layer, and DFT began from that layer's structures less the missing molecule, since the search here had found nothing as low.", "doubts": ["Some of these results are doubtful; see the notes after them."], "value": {"quantity": "adsorption energy of the whole precursor, which is negative where it binds", "eV": {"r²SCAN+rVV10": -6.07, "optB88-vdW": -5.17, "rev-vdW-DF2": -5.15}, "agreement": "The slab's 3 methods with dispersion agree on the sign, and span 0.92 eV, or 15% of r²SCAN+rVV10's value."}, "held_by": "bonding of its O to the face's W, bonding of its Cl to the face's W and bonding of its Mo to the face's W", "shortest_distances_Å": {"its Cl to the face's W": 2.47, "its O to the face's W": 1.9}, "height_of_its_Mo_above_the_undisturbed_layer's_highest_heavy_atom_Å": -2.8, "bader_charge_of_the_bound_molecule_e": -1.75, "notes": ["In optB88-vdW the atoms' moments differ much from r²SCAN+rVV10's in the bound precursor and the layer alone.", "In rev-vdW-DF2 the atoms' moments differ much from r²SCAN+rVV10's in the bound precursor and the layer alone."], "notes_on_the_results": {"doubts": ["The precursor binds less strongly here than on the full layer. That layer's pose was tried here too, less the missing molecule, and did worse than there.", "The program warned of the electronic state or energy of the bound precursor (unconfirmed state)."]}}, "reactions": [{"sort": "scission of its Mo–Cl bond", "equation": "MoO₂Cl₂ → MoO₂Cl* + Cl*", "outcome": "DFT converged a saddle. On the way in between the inhibitors, the potential found no hump that lay above both its own top of the reaction and a level 1.1 eV under the gas.", "doubts": ["Some of these results are doubtful; see the notes after them."], "values": [{"quantity": "energy of the saddle, from the layer and the gas apart", "eV": {"r²SCAN+rVV10": -5.15, "optB88-vdW": -4.43, "rev-vdW-DF2": -4.38}, "agreement": "The slab's 3 methods with dispersion agree on the sign, and span 0.77 eV, or 15% of r²SCAN+rVV10's value."}, {"quantity": "barrier, from the bound precursor to the saddle", "eV": {"r²SCAN+rVV10": 0.92, "optB88-vdW": 0.74, "rev-vdW-DF2": 0.77}, "agreement": "The slab's 3 methods with dispersion span 0.18 eV, or 20% of r²SCAN+rVV10's value."}, {"quantity": "that top less the same reaction's on the clean face, each from its own reactants apart, in its own cell and at its own best site, which needn't be the same one", "eV": {"r²SCAN+rVV10": 1.35, "optB88-vdW": 1.16, "rev-vdW-DF2": 1.21}, "agreement": "The slab's 3 methods with dispersion agree on the sign, and span 0.19 eV, or 14% of r²SCAN+rVV10's value."}, {"quantity": "reaction energy with all the products on the surface, from the layer and the gas apart", "eV": {"r²SCAN+rVV10": -6.88, "optB88-vdW": -5.92, "rev-vdW-DF2": -5.83}, "agreement": "The slab's 3 methods with dispersion agree on the sign, and span 1.05 eV, or 15% of r²SCAN+rVV10's value."}], "notes": ["In optB88-vdW the atoms' moments differ much from r²SCAN+rVV10's in the reaction's top, the products on the surface and the layer alone.", "In rev-vdW-DF2 the atoms' moments differ much from r²SCAN+rVV10's in the reaction's top, the products on the surface and the layer alone."], "states": [{"state": "the reaction's top", "energy_eV": -5.15, "lengths_Å": {"Mo139–Cl143": 3.13, "Mo139–W76": 3.15, "Cl143–W76": 2.46}, "height_of_its_Mo_above_the_undisturbed_layer's_highest_heavy_atom_Å": -2.9, "bonded_neighbours_Å": {"W76": "N85 2.14, N88 2.21, Cl143 2.46, W69 2.69, W68 2.73, Mo139 3.15", "Mo139": "O140 1.91, O141 1.93, C123 2.15, Cl142 2.43, W76 3.15", "Cl143": "W76 2.46"}, "bader_charges_e": {"W76": 0.92, "Mo139": 1.59, "Cl143": -0.63}, "moments_muB": {"cell": 0.0, "W76": 0.01, "Mo139": 0.0, "Cl143": 0.0}, "work_function_eV": 3.7, "dipole_e_Å": 0.56}, {"state": "the products on the surface", "energy_eV": -6.88, "lengths_Å": {"Mo139–Cl143": 3.58, "Mo139–W76": 4.82, "Cl143–W76": 7.78}, "height_of_its_Mo_above_the_undisturbed_layer's_highest_heavy_atom_Å": -3.1, "other_changes_among_the_surface's_own_bonds": "W53–N86, W77–N86 and N86–W90 parted", "bonded_neighbours_Å": {"W76": "N88 2.17, N85 2.18, W68 2.66, W69 2.70", "Mo139": "O141 1.90, O140 1.91, N86 1.91, Cl142 2.40", "Cl143": "W78 2.52, W95 2.60"}, "bader_charges_e": {"W76": 0.65, "Mo139": 1.69, "Cl143": -0.62}, "moments_muB": {"cell": 0.26, "W76": 0.0, "Mo139": 0.0, "Cl143": 0.0}, "work_function_eV": 3.89, "dipole_e_Å": 0.41}], "notes_on_the_results": {"doubts": ["Its product is a lower form that another search met, perhaps at another place, and no path to that form was searched.", "The program warned of the electronic state or energy of the reaction's top (unconfirmed state).", "The program warned of the electronic state or energy of the products on the surface (unconfirmed state)."]}}, {"sort": "the reaction of a pose as DFT relaxed it", "equation": "MoO₂Cl₂ → its products* (Mo–Cl parted)", "outcome": "A pose that the learned potential had reached from the gas, with springs keeping the precursor whole, reacted as DFT relaxed it. No barrier before that pose was searched for.", "doubts": ["Some of these results are doubtful; see the notes after them."], "values": [{"quantity": "reaction energy with all the products on the surface, from the layer and the gas apart", "eV": {"r²SCAN+rVV10": -6.88, "optB88-vdW": -5.92, "rev-vdW-DF2": -5.83}, "agreement": "The slab's 3 methods with dispersion agree on the sign, and span 1.05 eV, or 15% of r²SCAN+rVV10's value."}], "notes": ["In optB88-vdW the atoms' moments differ much from r²SCAN+rVV10's in the products on the surface and the layer alone.", "In rev-vdW-DF2 the atoms' moments differ much from r²SCAN+rVV10's in the products on the surface and the layer alone."], "states": [{"state": "the products on the surface", "energy_eV": -6.88, "height_of_its_Mo_above_the_undisturbed_layer's_highest_heavy_atom_Å": -3.1, "other_changes_among_the_surface's_own_bonds": "W53–N86, W77–N86 and N86–W90 parted", "bonded_neighbours_Å": {"Mo139": "O141 1.90, O140 1.91, N86 1.91, Cl142 2.40"}, "bader_charges_e": {"Mo139": 1.69}, "moments_muB": {"cell": 0.26, "Mo139": 0.0}, "work_function_eV": 3.89, "dipole_e_Å": 0.41}], "positions_Å": {"the products on the surface": "W77 10.63 1.44 12.00; W78 13.50 4.52 11.97; N86 9.02 4.43 13.51; W90 7.48 1.38 12.18; W95 10.53 4.57 12.22; Mo139 9.09 2.57 13.91; O140 7.50 1.51 14.10; O141 10.64 1.47 13.95; Cl142 9.11 2.75 16.30; Cl143 12.26 4.21 14.14"}, "notes_on_the_results": {"doubts": ["The program warned of the electronic state or energy of the products on the surface (unconfirmed state)."]}}], "not_searched": ["No further reaction was searched, since in the learned potential the precursor reacts freely with the face itself."], "note_on_the_rates": "The bound precursor hardly leaves at these temperatures, so its metal is taken up however slowly it then reacts.", "rates": {"celsius": [250, 400, 550], "gas_pressure_Pa": 10, "log10_collisions_with_a_site_per_second": [4.2, 4.2, 4.1], "the_whole_molecule": {"vibrations": "estimated", "entropy_of_adsorption_J_per_mol_K_at_400_C_and_1_bar": -220, "desorption": {"log10_prefactor_per_second_at_400_C": 19.4, "arrhenius_activation_energy_eV_at_400_C": {"r²SCAN+rVV10": 6.0, "rev-vdW-DF2": 5.08, "optB88-vdW": 5.1}, "log10_rate_constant_per_second": {"r²SCAN+rVV10": [-38.4, -25.5, -17.3], "rev-vdW-DF2": [-29.5, -18.6, -11.7], "optB88-vdW": [-29.7, -18.7, -11.8], "spread": [8.9, 6.9, 5.6]}}, "log10_share_of_sites_taken_if_it_did_not_react": {"r²SCAN+rVV10": [0.0, 0.0, 0.0], "rev-vdW-DF2": [0.0, 0.0, 0.0], "optB88-vdW": [0.0, 0.0, 0.0], "spread": [0.0, 0.0, 0.0]}}, "reactions": [{"equation": "MoO₂Cl₂ → MoO₂Cl* + Cl*", "vibrations": "from the clean face and estimated", "over_its_transition_state_from_the_bound_molecule": {"log10_prefactor_per_second_at_400_C": 13.2, "log10_rate_constant_per_second": {"r²SCAN+rVV10": [3.8, 5.9, 7.2], "rev-vdW-DF2": [5.2, 7.0, 8.2], "optB88-vdW": [5.6, 7.3, 8.3], "spread": [1.8, 1.4, 1.1]}}, "log10_rate_per_site_per_second_if_it_were_the_only_reaction": {"r²SCAN+rVV10": [3.7, 4.1, 4.1], "rev-vdW-DF2": [4.2, 4.1, 4.0], "optB88-vdW": [4.2, 4.2, 4.1], "spread": [0.5, 0.1, 0.1]}}, {"equation": "MoO₂Cl₂ → its products* (Mo–Cl parted)", "note": "No barrier was found on the path to its product, so its rate is an upper limit.", "vibrations": "estimated", "log10_chance_that_a_colliding_molecule_reacts_before_it_leaves": {"r²SCAN+rVV10": [0.0, 0.0, 0.0], "rev-vdW-DF2": [0.0, 0.0, 0.0], "optB88-vdW": [0.0, 0.0, 0.0], "spread": [0.0, 0.0, 0.0]}, "log10_rate_per_site_per_second_if_it_were_the_only_reaction": {"r²SCAN+rVV10": [4.2, 4.2, 4.1], "rev-vdW-DF2": [4.2, 4.2, 4.1], "optB88-vdW": [4.2, 4.2, 4.1], "spread": [0.0, 0.0, 0.0]}}]}, "notes_on_the_results": {"doubts": ["The program warned of the electronic state or energy of the layer alone (unconfirmed state)."]}}, "run_times": ["annealing of the layer with the learned potential PET-MAD and D3(BJ), 2 runs (138 to 159 atoms): 349 to 535 s each on 16 vCPUs (AMD EPYC).", "search for the precursor's poses on the layer with the learned potential PET-MAD and D3(BJ), 2 runs (143 to 164 atoms): 898 to 969 s each on 16 vCPUs (AMD EPYC).", "search for the precursor's reaction in the layer with the learned potential PET-MAD and D3(BJ), 2 runs (143 to 164 atoms): 2,071 to 2,285 s each on 16 vCPUs (AMD EPYC).", "r²SCAN+rVV10 relaxation of a molecule in the DFT code, with the learned potential PET-MAD choosing the steps (5 atoms): 22 s on 8 vCPUs (AMD EPYC).", "r²SCAN+rVV10 single point of a molecule in the DFT code, with a search for lower electronic states (5 atoms): 33 s on 8 vCPUs (AMD EPYC).", "r²SCAN+rVV10 relaxation, with the learned potential PET-MAD choosing the steps, 13 runs (138 to 164 atoms): 1,470 to 7,979 s each on 16 vCPUs (AMD EPYC, Intel Xeon).", "anneals by molecular dynamics, and relaxations with a learned potential, and not DFT, 5 runs (143 to 164 atoms): 53 to 169 s each on one shared H100.", "r²SCAN+rVV10 single point, with a search for lower electronic states, 10 runs (138 to 164 atoms): 2,788 to 10,915 s each on 16 vCPUs (AMD EPYC, Intel Xeon).", "r²SCAN+rVV10 search for a saddle in the DFT code, with the learned potential PET-MAD choosing the steps, 4 runs (143 to 164 atoms): 4,797 to 12,425 s each on 16 vCPUs (AMD EPYC, Intel Xeon).", "rev-vdW-DF2 single point, with a search for lower electronic states, 10 runs (138 to 164 atoms): 488 to 1,237 s each on 16 vCPUs (AMD EPYC, Intel Xeon).", "optB88-vdW single point, with a search for lower electronic states, 10 runs (138 to 164 atoms): 370 to 1,604 s each on 16 vCPUs (AMD EPYC, Intel Xeon).", "rev-vdW-DF2 single point of a molecule in the DFT code, with a search for lower electronic states (5 atoms): 16 s on 8 vCPUs (AMD EPYC).", "optB88-vdW single point of a molecule in the DFT code, with a search for lower electronic states (5 atoms): 15 s on 8 vCPUs (AMD EPYC)."]}